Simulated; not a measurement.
{"formula": "C10H28Cl2N2O2S2", "space_group": "P-1", "property": "band gap", "method": {"name": "HSE06, without phonons or spin–orbit coupling, but for the values that name the coupling", "program": "dft", "known_error": "In our tests on crystals of molecules or rare-gas atoms, HSE06's gap was 2 to 4.6 eV narrower than our G₀W₀'s and 3.8 narrower than one measured band gap, though 0.3 above one edge of absorption."}, "notes": ["HSE06's band edges were sought on its k-mesh, at points where the ground state's bands lie at or near their edges, and where its own levels pointed to a narrower gap. So a place that symmetry doesn't fix is usually taken from those bands, and is only rough.", "Coordinates of k are in the reciprocal axes of the conventional cell."], "structure": {"cell": {"a": 5.778, "b": 7.952, "c": 9.388, "alpha": 90.21, "beta": 78.66, "gamma": 75.34}, "sites": [["C", "2i", 0.0743, 0.3189, 0.4511], ["C", "2i", 0.1103, 0.5519, 0.6165], ["C", "2i", 0.1182, 0.7222, -0.0006], ["C", "2i", 0.2516, 0.4039, 0.5045], ["C", "2i", 0.4197, 0.7337, 0.1822], ["H", "2i", 0.0144, 0.5001, 0.7121], ["H", "2i", -0.032, 0.7938, 0.0849], ["H", "2i", 0.0213, 0.7381, 0.4573], ["H", "2i", 0.0741, 0.7494, 0.8931], ["H", "2i", 0.0869, 0.1012, 0.3266], ["H", "2i", 0.1667, 0.5827, 0.0158], ["H", "2i", 0.234, 0.6183, 0.6532], ["H", "2i", 0.2923, 0.2143, 0.2481], ["H", "2i", 0.2518, 0.7949, 0.2603], ["H", "2i", 0.3476, 0.0899, 0.3868], ["H", "2i", 0.3552, 0.4547, 0.4116], ["H", "2i", 0.3825, 0.3064, 0.5505], ["H", "2i", 0.4278, 0.2221, 0.7931], ["H", "2i", 0.455, 0.592, 0.1784], ["O", "2i", 0.4093, 0.3092, 0.1005], ["N", "2i", 0.2098, 0.1703, 0.3456], ["S", "2i", 0.3759, 0.8058, 1.0063], ["Cl", "2i", 0.2202, 0.993, 0.6748]], "relaxed_in": "r²SCAN+rVV10", "starting_structure": "a measured one from the Crystallography Open Database"}, "values": {"band_gap_eV": 6.12, "gap_type": "indirect", "valence_top_at": "zone-boundary point k = (0, 0, 0.5)", "conduction_bottom_at": "near k = (0.28, −0.17, 0.19)", "least_direct_gap_eV": 6.19, "least_direct_gap_at": "near k = (0.26, −0.14, 0.16)", "band_gap_with_spin_orbit_eV": 6.12}, "ground_state": {"method": "r²SCAN+rVV10", "program": "dft", "energy_above_hull_meV_per_atom": 99, "band_gap_eV": 5.01, "magnetic_order": "none"}, "notes_on_the_results": {"notes": ["Spin–orbit coupling doesn't change the gap in r²SCAN on this structure, and so is taken not to change HSE06's.", "The remaining notes are on the crystal's structure and ground state.", "Its volume ends 7% smaller than in the measured structure from which it began. The calculation leaves out thermal and zero-point expansion."]}, "run_times": {"this_property": ["HSE06 single point with band energies (46 atoms, 18 k-points, bands at 8 k-points): 21 s on 16 vCPUs (AMD EPYC).", "r²SCAN single point, 2 runs (46 atoms): 6 s (24 k-points) and 9 s (96 k-points) on 16 vCPUs (AMD EPYC).", "r²SCAN single point with band energies, 3 runs (46 atoms, 24 k-points): from 7 s (bands at 23 k-points) to 16 s (bands at 117 k-points) on 16 vCPUs (AMD EPYC), summing to 31 s.", "r²SCAN+SOC single point with band energies (46 atoms, 24 k-points, with a search for the band edges over many further k-points): 15 s on 16 vCPUs (AMD EPYC).", "Together these used 22 vCPU-minutes.", "Of these, the runs added for a study of the band edges with spin–orbit coupling (methods run: r²SCAN, r²SCAN+SOC) used 16 vCPU-minutes.", "A calculation may also rest on runs that weren't added for it."]}}